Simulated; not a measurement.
{"formula": "AgCuIn2S4", "space_group": "I-42m", "property": "point defect", "of": {"defect": "interstitial H"}, "method": {"name": "r²SCAN supercell at one k-point, searched from several starting structures in PBEsol, corrected for its size, and set against HSE06's band edges", "program": "VASP 6.6.1, with our DFT code for the band edges and the permittivity, and pydefect 0.10.1 for the correction", "known_error": "Hydrogen's levels were 0.07 eV from measured ones on average in eight semiconductors; formation energies were 0.5 eV off for Schottky and Frenkel pairs, nearly all in halides, and a like calculation of neutral oxygen vacancies was 0.8 eV off."}, "notes": ["H₂ is taken as no richer than at 1000 K and 1 bar, and all else is at 0 K. Steam and hydrogen's other gaseous compounds are counted only as solids at 0 K, so in a crystal that hydrogen reduces easily the true formation energy is higher.", "Only its likeliest places were calculated, so a lower one may have been missed. Only the nearest neighbours are listed, so longer bonds may be left out.", "The remaining notes are on the crystal's structure and ground state.", "r²SCAN puts Cu's and Ag's filled d levels too high, so such a compound's gap is typically 0.6 to 1.1 eV too narrow, and can close."], "caution": "Some of these results are doubtful; see the notes after them.", "structure": {"cell": {"a": 5.681, "c": 11.296}, "sites": [["Ag", "2a", 0, 0, 0], ["Cu", "2b", 0, 0, 0.5], ["In", "4d", 0, 0.5, 0.25], ["S", "8i", 0.2316, 0.2316, 0.3803]], "relaxed_in": "r²SCAN", "starting_structure": "a calculated one from the Alexandria database"}, "values": {"host_band_gap_eV": 1.08, "stable_charges": [1, 0], "transition_levels": [{"charges": "+1/0", "above_valence_band_eV": 1.07, "below_conduction_band_eV": 0.01, "kind": "shallow donor"}], "formation_energy_with_fermi_level_at_valence_band_top_eV": {"+1": 0.66, "0": 1.72, "-1": 3.1}, "formation_energy_with_fermi_level_in_mid_gap_eV": 1.2, "growth_for_these_energies": {"favours_the_defect": "most", "chemical_potentials_from_elements_at_0_K_eV": {"H": -0.71}, "in_equilibrium_with": ["H₂ gas at 1000 K and 1 bar"]}}, "ground_state": {"method": "r²SCAN", "program": "our DFT code", "energy_above_hull_meV_per_atom": 6, "magnetic_order": "none"}, "notes_on_the_results": {"notes": ["Charges from +1 to −1 were calculated, in a supercell of 48 atoms whose images lie 10.6 Å apart. There, at one mean-value k-point, away from Γ, VASP relaxed eleven defect structures with PBEsol, and then, with r²SCAN, the best at each charge that the defect held. A relaxation stops, often at its first step in the second functional, once it is predicted to gain under 4 meV more in the first or 8 meV in the second, and that gain is counted. One that runs out of steps may have up to 50 meV left. The size correction (after Kumagai and Oba) uses a static permittivity of 9.9 to 11.2 by axis, from our DFT code's perturbation theory with r²SCAN. That functional gives this crystal a direct gap of only 0.31 eV, so the permittivity is a rough one, from a coarse k-mesh that avoids the points of high symmetry.", "Aligned by the mean electrostatic potential, HSE06's valence-band top lies 0.63 eV below r²SCAN's, and its conduction-band bottom 0.13 eV above r²SCAN's, whose gap is 0.32 eV with the supercell's settings. Unless it is said below, a deep level stays put while those edges move, so its depth changes by that edge's shift.", "The level (+1/0) is shallow: no deeper state of its electron was found by a search that began in PBEsol, and a hydrogen-like model with a calculated band mass of 0.12 free-electron masses binds it by roughly 0.014 eV. No negative state was found to be stable in the gap (though the crossing (+1/−1) lies only 0.14 eV inside the conduction band).", "At a charge of +1, it has 1 S at 1.35 Å.", "At a charge of −1 it or the atoms near it can rearrange, but the best such structure that was found misses being stable by 0.30 eV where it comes nearest: it has 2 In at 1.94 Å."]}, "run_times": {"this_property": ["Our DFT code, r²SCAN single point (8 atoms, 75 k-points): 7 s on 4 vCPUs (AMD EPYC).", "Our DFT code, HSE06 single point (8 atoms, 75 k-points): 29 s on 16 vCPUs (AMD EPYC).", "Our DFT code, r²SCAN single point with band energies (8 atoms, 5×5×5 k-mesh, bands at 4 k-points): 8 s on 4 vCPUs (AMD EPYC).", "Our DFT code, r²SCAN DFPT permittivity and Born charges with their ground state (8 atoms, 75 k-points): 9.4 min on 4 vCPUs (AMD EPYC).", "Our DFT code, r²SCAN DFPT Γ-point phonons with their ground state (8 atoms, 75 k-points): 7.6 min on 16 vCPUs (AMD EPYC).", "pydefect, finite-size charge corrections, 12 runs: 2 to 4 s each on 4 vCPUs (AMD EPYC), summing to 33 s.", "Its runs, timed or not, include those on the perfect crystal, and any on an element, but not those behind its hull of competing phases."]}}